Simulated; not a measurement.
{"formula": "SiC", "crystal": "4H-SiC", "space_group": "P6_3mc", "property": "how much a point defect lowers the lattice thermal conductivity", "of": {"defect": "Mg between the atoms", "charge": 2, "unpaired_electrons": 0, "masses_amu": {"Mg": 24.3}, "1e20_per_cm3_as_percent_of_the_atoms": 0.1}, "series": ["Defects between the atoms in 4H-SiC, at a charge of +2, as scatterers of heat", "Mg between the atoms in 4H-SiC, at each charge, as a scatterer of heat", "Mg between the atoms in different crystals, at a charge of +2, as a scatterer of heat"], "method": {"programs": "VASP 6.6.1 for the forces, phono3py 4.13 for three-phonon scattering and the Boltzmann equation, FourPhonon 1.3 for four-phonon scattering, and our own scripts for the sum over the three lowest branches, isotope scattering (by Tamura's formula), relaxations, force constants and T-matrix", "steps": ["The defect's spin and starting structure were taken from a separate search of ours in VASP, among several structures. By that search's energies in r²SCAN, set against HSE06's band edges, this is its stable charge for Fermi levels from 0 to 2.95 eV above the valence-band top, in a gap of 3.14 eV.", "It was relaxed in r²SCAN in supercells of 72 and 256 sites, and from r²SCAN's structure in HSE06 and in PBEsol in 72, each at that method's own lattice constants, in a uniform background charge. Since one k-point can distort a defect in the small supercell, r²SCAN relaxed it there with 3 symmetric ones, and the force that one alone then leaves was taken out of the other two methods' relaxations. Its distances and stretching constants are given for the large supercell in r²SCAN, and for the small one in the other two.", "In each of those, force constants were calculated for the guest and its first neighbours, and for any far-moved or spin-bearing atoms and their neighbours, by moves of ±0.02 Å, with symmetry used for equivalent atoms. HSE06 and PBEsol take the change from the small supercell to the large one from r²SCAN. Further out, to about 8 Å, the change in the force constants comes from the defect's strain and the pure crystal's third-order constants.", "Each phonon's rate of scattering is the T-matrix's, which holds to all orders for one defect in an endless crystal (after Mingo and others, 2010). It's averaged over the defect's orientations, multiplied by the concentration, and added to the phonon's other rates. A rate that is given for a frequency is a weighted mean over the phonons within about 12% of it, each scaled to it as the fourth power (or within about 20% and as the square, for the pure crystal's). So near a sharp resonance it can be far from the rate at that very frequency. Mass and bonds interfere, so their separate parts don't add up to the whole. A resonance here is a frequency at which one scattering channel's phase shift rises through an odd multiple of π/2, where that channel scatters as strongly as it can. It may be sharp or very broad, and is counted only if the shift goes on by at least 0.1π before it falls back. The shifts are found with the crystal's spectrum smoothed over about 0.2% of its highest frequency, so a resonance that needs a sharper feature of that spectrum, such as a flat band's edge, isn't counted. In 200 tests on coarser grids of frequencies and wavevectors, 96% gave the same result within 3%. In the others the lowest resonance moved by up to 60%, or was found on only one grid.", "The pure crystal was relaxed in each method, at 0 K and with no thermal expansion. HSE06's was relaxed in r²SCAN with the hybrid's change in the forces and stress added, as found in a supercell of 72 atoms.", "Its harmonic force constants come from moving each atom by ±0.02 Å, in r²SCAN in a supercell of 256 atoms. HSE06's and PBEsol's are those, plus the method's own difference from r²SCAN in 72 atoms. Each supercell has one k-point, away from Γ, and a cutoff of 420 eV. The dipoles' long-range part has VASP's Born charges in PBEsol, and the electronic permittivity in r²SCAN from our DFT code. It's multiplied by 1.02 in HSE06 and 0.92 in PBEsol, as fitted to their distant force constants.", "Its third- and fourth-order constants were fitted to the forces in small, randomly shaken supercells, in r²SCAN and in PBEsol. HSE06 has no fit of its own. It takes r²SCAN's, with the third order multiplied by 1.03, the ratio of the two methods' cubic forces in one shaken supercell.", "The conductivity is the lattice's alone, with three-phonon, four-phonon and natural isotope scattering, and is a mean over directions unless one is named. Relaxation times were summed over a mesh of 3,703 wavevectors, except in the three lowest branches, which our own script summed over 6,000 distinct ones that crowd towards Γ. There the three- and four-phonon rates are interpolated, with the three-phonon ones near Γ calculated on meshes two and four times as fine. For longer waves than were calculated, both are taken to fall as the square of the frequency. What the full solution of the Boltzmann equation adds to the relaxation times' result was taken from a mesh of 1,125 wavevectors, and the tunnelling between branches was added."], "known_error": "This method missed our pass mark against measurements at 300 K. For 11 impurities that give few free carriers, r²SCAN's added thermal resistivity is typically off by a factor of 1.6, either way, where the mark was 1.5. The worst three are off by 2.5 to 3, and the conductivity itself typically by 22%. Of 21 pairs of their samples that differ clearly, 15 are in the right order. A twelfth impurity gave no result. No interstitial is in that check. It's much worse for dopants that give free carriers. For five in Si, 3C-SiC and GaN, the measured added resistivity is typically four times r²SCAN's, and can be far more, probably because the carriers' own scattering is left out. So these values aren't those of a crystal with that many free carriers. The change in the force constants is cut off beyond the nearest atoms, in every method alike. Against r²SCAN's own forces for a frozen sound wave, on ten dopants, that put the bonds' part of the scattering off by about 10% in the middle of the acoustic band, and by a typical factor of 1.5 (2.7 at worst) at the lowest frequencies tested, either way. Against published calculations of 12 defects, r²SCAN's added resistivity is within 40% for nine. For three shallow dopants it's about two to four times smaller than theirs, which we haven't explained."}, "results": {"r²SCAN": {"mean_conductivity_at_300_K_without_free_carriers_W_per_m_K": {"pure": 412, "1e17 per cm³": 412, "1e18 per cm³": 407, "1e19 per cm³": 372, "1e20 per cm³": 255, "1e21 per cm³": 120}, "defects_per_cm3_that_lower_it_by": {"a tenth": 1e+19, "half": 2.2e+20}, "with_1e20_defects_per_cm3": {"fall_at_300_K_percent": 38, "added_thermal_resistivity_at_300_K_m_K_per_kW": 1.5, "conductivity_at_300_K_with_part_of_the_scattering_W_per_m_K": {"the change of the bonds alone, as if the guest had no mass": 286}, "other_conductivities_W_per_m_K": {"across c, at 300 K": {"pure": 438, "with_defects": 264}, "along c, at 300 K": {"pure": 360, "with_defects": 238}, "at 200 K": {"pure": 898, "with_defects": 488}, "at 400 K": {"pure": 260, "with_defects": 174}, "at 600 K": {"pure": 150, "with_defects": 110}, "with boundaries that limit free paths to 20 nm, at 300 K": {"pure": 32.1, "with_defects": 23.6}, "with boundaries that limit free paths to 100 nm, at 300 K": {"pure": 93.8, "with_defects": 53.6}, "with boundaries that limit free paths to 1000 nm, at 300 K": {"pure": 233, "with_defects": 123}}, "below_which_half_of_the_heat_is_carried_by_relaxation_times_at_300_K": {"frequency_THz": {"pure": 5.1}, "free_path_nm": {"pure": 700}}, "mean_scattering_rates_of_phonons_at_300_K_per_ns": {"2 THz": {"by_the_defects": 0.11, "by_their_bonds_alone": 0.053, "in_the_pure_crystal": 1.9}, "3 THz": {"by_the_defects": 0.58, "by_their_bonds_alone": 0.29, "in_the_pure_crystal": 6.6}, "4 THz": {"by_the_defects": 2.0, "by_their_bonds_alone": 0.97, "in_the_pure_crystal": 6.6}, "6 THz": {"by_the_defects": 14, "by_their_bonds_alone": 6.6, "in_the_pure_crystal": 22}, "8 THz": {"by_the_defects": 110, "by_their_bonds_alone": 54, "in_the_pure_crystal": 30}, "12 THz": {"by_the_defects": 160, "by_their_bonds_alone": 160, "in_the_pure_crystal": 100}}}, "lowest_resonance": {"frequency_THz": 8.3}, "the_guest's_neighbours": [{"to": "3 C", "distance_Å": 2.02, "stretching_constant_eV_per_Å2": 8.2}, {"to": "3 Si", "distance_Å": 2.24, "stretching_constant_eV_per_Å2": 12.4}, {"to": "3 C", "distance_Å": 2.38, "stretching_constant_eV_per_Å2": 0.0}, {"to": "3 Si", "distance_Å": 2.47, "stretching_constant_eV_per_Å2": 6.5}], "principal_stiffnesses_against_moving_that_atom_alone_eV_per_Å2": {"Mg": [17.6, 25.8, 25.8]}}, "HSE06": {"mean_conductivity_at_300_K_without_free_carriers_W_per_m_K": {"pure": 454, "1e17 per cm³": 453, "1e18 per cm³": 448, "1e19 per cm³": 408, "1e20 per cm³": 277, "1e21 per cm³": 126}, "defects_per_cm3_that_lower_it_by": {"a tenth": 1e+19, "half": 2e+20}, "with_1e20_defects_per_cm3": {"fall_at_300_K_percent": 39, "added_thermal_resistivity_at_300_K_m_K_per_kW": 1.4, "conductivity_at_300_K_with_part_of_the_scattering_W_per_m_K": {"the change of the bonds alone, as if the guest had no mass": 313}, "other_conductivities_W_per_m_K": {"across c, at 300 K": {"pure": 482, "with_defects": 286}, "along c, at 300 K": {"pure": 396, "with_defects": 258}, "at 200 K": {"pure": 973, "with_defects": 516}, "at 400 K": {"pure": 287, "with_defects": 190}, "at 600 K": {"pure": 165, "with_defects": 121}, "with boundaries that limit free paths to 20 nm, at 300 K": {"pure": 33.0, "with_defects": 24.4}, "with boundaries that limit free paths to 100 nm, at 300 K": {"pure": 98.2, "with_defects": 55.9}, "with boundaries that limit free paths to 1000 nm, at 300 K": {"pure": 251, "with_defects": 131}}, "below_which_half_of_the_heat_is_carried_by_relaxation_times_at_300_K": {"frequency_THz": {"pure": 5.1}, "free_path_nm": {"pure": 820}}, "mean_scattering_rates_of_phonons_at_300_K_per_ns": {"2 THz": {"by_the_defects": 0.11, "by_their_bonds_alone": 0.052, "in_the_pure_crystal": 1.8}, "3 THz": {"by_the_defects": 0.58, "by_their_bonds_alone": 0.28, "in_the_pure_crystal": 6.0}, "4 THz": {"by_the_defects": 2.0, "by_their_bonds_alone": 0.95, "in_the_pure_crystal": 5.9}, "6 THz": {"by_the_defects": 13, "by_their_bonds_alone": 6.4, "in_the_pure_crystal": 20}, "8 THz": {"by_the_defects": 110, "by_their_bonds_alone": 53, "in_the_pure_crystal": 30}, "12 THz": {"by_the_defects": 160, "by_their_bonds_alone": 160, "in_the_pure_crystal": 91}}}, "lowest_resonance": {"frequency_THz": 8.4}, "the_guest's_neighbours": [{"to": "3 C", "distance_Å": 2.02, "stretching_constant_eV_per_Å2": 8.4}, {"to": "3 Si", "distance_Å": 2.23, "stretching_constant_eV_per_Å2": 12.7}, {"to": "3 C", "distance_Å": 2.37, "stretching_constant_eV_per_Å2": 0.1}, {"to": "3 Si", "distance_Å": 2.46, "stretching_constant_eV_per_Å2": 6.8}], "principal_stiffnesses_against_moving_that_atom_alone_eV_per_Å2": {"Mg": [17.8, 26.1, 26.1]}}, "PBEsol": {"mean_conductivity_at_300_K_without_free_carriers_W_per_m_K": {"pure": 415, "1e17 per cm³": 414, "1e18 per cm³": 410, "1e19 per cm³": 375, "1e20 per cm³": 254, "1e21 per cm³": 115}, "defects_per_cm3_that_lower_it_by": {"a tenth": 1.1e+19, "half": 2e+20}, "with_1e20_defects_per_cm3": {"fall_at_300_K_percent": 39, "added_thermal_resistivity_at_300_K_m_K_per_kW": 1.5, "conductivity_at_300_K_with_part_of_the_scattering_W_per_m_K": {"the change of the bonds alone, as if the guest had no mass": 286}, "other_conductivities_W_per_m_K": {"across c, at 300 K": {"pure": 440, "with_defects": 262}, "along c, at 300 K": {"pure": 363, "with_defects": 237}, "at 200 K": {"pure": 888, "with_defects": 468}, "at 400 K": {"pure": 262, "with_defects": 175}, "at 600 K": {"pure": 151, "with_defects": 112}, "with boundaries that limit free paths to 20 nm, at 300 K": {"pure": 31.6, "with_defects": 23.2}, "with boundaries that limit free paths to 100 nm, at 300 K": {"pure": 92.0, "with_defects": 52.5}, "with boundaries that limit free paths to 1000 nm, at 300 K": {"pure": 230, "with_defects": 123}}, "below_which_half_of_the_heat_is_carried_by_relaxation_times_at_300_K": {"frequency_THz": {"pure": 4.9}, "free_path_nm": {"pure": 850}}, "mean_scattering_rates_of_phonons_at_300_K_per_ns": {"2 THz": {"by_the_defects": 0.13, "by_their_bonds_alone": 0.064, "in_the_pure_crystal": 2.2}, "3 THz": {"by_the_defects": 0.7, "by_their_bonds_alone": 0.35, "in_the_pure_crystal": 6.0}, "4 THz": {"by_the_defects": 2.4, "by_their_bonds_alone": 1.2, "in_the_pure_crystal": 5.8}, "6 THz": {"by_the_defects": 17, "by_their_bonds_alone": 8.4, "in_the_pure_crystal": 23}, "8 THz": {"by_the_defects": 120, "by_their_bonds_alone": 73, "in_the_pure_crystal": 35}, "12 THz": {"by_the_defects": 160, "by_their_bonds_alone": 160, "in_the_pure_crystal": 100}}}, "lowest_resonance": {"frequency_THz": 8.1}, "the_guest's_neighbours": [{"to": "3 C", "distance_Å": 2.02, "stretching_constant_eV_per_Å2": 8.1}, {"to": "3 Si", "distance_Å": 2.24, "stretching_constant_eV_per_Å2": 12.2}, {"to": "3 C", "distance_Å": 2.38, "stretching_constant_eV_per_Å2": 0.1}, {"to": "3 Si", "distance_Å": 2.47, "stretching_constant_eV_per_Å2": 6.5}], "principal_stiffnesses_against_moving_that_atom_alone_eV_per_Å2": {"Mg": [17.1, 25.0, 25.0]}}}, "agreement": "At 300 K, 1e20 of these defects per cm³ lower the mean conductivity by 38% in r²SCAN, 39% in HSE06 and 39% in PBEsol. So the methods agree closely on the added resistivity, whose largest value is 1.08 times the smallest. The lowest resonance is at 8.3 THz in r²SCAN, 8.4 THz in HSE06 and 8.1 THz in PBEsol.", "structure": {"host": {"cell_in_Å": {"r²SCAN": {"a": 3.076, "c": 10.071}, "HSE06": {"a": 3.069, "c": 10.048}, "PBEsol": {"a": 3.079, "c": 10.08}}, "sites_in_r²SCAN": [["Si", "2a", 0.0, 0.0, 0.0], ["Si", "2b", 0.3333, 0.6667, 0.25], ["C", "2a", 0.0, 0.0, 0.1874], ["C", "2b", 0.3333, 0.6667, 0.4381]], "starting_structure": "a calculated one from the Alexandria database"}, "the_guest's_place_in_r²SCAN_as_fractions_of_the_cell": [0.667, 0.333, 0.347], "nearby_atoms_in_r²SCAN_in_Å_from_the_guest_with_x_along_a_and_y_in_the_plane_of_a_and_b": [["Mg", 0.0, 0.0, 0.0], ["C", -1.56, 0.91, 0.91], ["C", 0.0, -1.81, 0.91], ["C", 1.56, 0.9, 0.91], ["Si", -1.69, 0.98, -1.09], ["Si", 0.0, -1.96, -1.09], ["Si", 1.69, 0.98, -1.09], ["C", -1.53, -0.88, -1.6], ["C", 1.53, -0.88, -1.6], ["C", 0.0, 1.76, -1.6], ["Si", -1.62, -0.94, 1.62], ["Si", 1.62, -0.94, 1.61], ["Si", 0.0, 1.87, 1.61]]}, "notes": {"on all the methods": ["These values are for this defect alone, spread at random, with no clusters or precipitates. The higher concentrations may be far more than the crystal can dissolve.", "A charged defect comes with free carriers or with other defects that balance its charge, and their own scattering is left out, as is any heat that carriers conduct. For a shallow dopant, the free carriers can scatter more than the dopant does.", "The charge's pull on the ions is included only within the supercell. In 16 tests in r²SCAN, carrying it on to 11 Å by Coulomb's law typically raised the added resistivity by about 10% (from −4 to +21%), so it's probably a little low here, unless other charges screen that pull. The rates at the lowest frequencies typically rose by half, and at most nearly threefold, while some others fell. In 56 more tests it moved the lowest resonance by over 10% in about a tenth, and at most by a factor of two.", "Spin–orbit coupling is left out.", "In r²SCAN, the added resistivity at 1e20 per cm³ changes by 2% without the finest mesh of wavevectors, by relaxation times.", "In the small supercell, one k-point leaves a force of up to 0.13 eV/Å in r²SCAN on the structure that was relaxed with several. So the defect feels its periodic images strongly there, and the other methods' differences from r²SCAN are less sure.", "The pure crystal's own force constants and scattering rates were calculated once beforehand, in 392 core-hours, which the runs below leave out.", "VASP prints its BRMIX warning once in a charged cell's first, rough run, since that starts from neutral atoms' density. That one is harmless."]}, "run_times": ["r²SCAN relaxation in VASP, 2 runs (73 to 257 atoms): 347 to 854 s each on 32 vCPUs (AMD EPYC, Intel Xeon).", "r²SCAN relaxation in VASP (73 atoms): 50 s on 16 vCPUs (Intel Xeon).", "r²SCAN force constants in VASP (73 atoms): 1,097 s on 16 vCPUs (AMD EPYC).", "the change in the force constants, and the supercell's stability, 4 runs: 1 to 2 s each on 4 vCPUs (AMD EPYC, Intel Xeon).", "r²SCAN force constants in VASP, 5 runs (257 atoms): 1,603 to 3,127 s each on 32 vCPUs (AMD EPYC).", "the T-matrix, and the Boltzmann equation in phono3py, 3 runs: 224 to 245 s each on 16 vCPUs (Intel Xeon).", "the scattering's phase shifts, for any resonances, 3 runs: 72 to 75 s each on 16 vCPUs (Intel Xeon).", "HSE06 relaxation in VASP (73 atoms): 223 s on 16 vCPUs (AMD EPYC).", "HSE06 force constants in VASP (73 atoms): 1,886 s on 16 vCPUs (AMD EPYC).", "PBEsol relaxation in VASP (73 atoms): 63 s on 16 vCPUs (AMD EPYC).", "PBEsol force constants in VASP (73 atoms): 472 s on 16 vCPUs (AMD EPYC)."]}